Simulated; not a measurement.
{"formula": "BaNiSn3", "space_group": "I4mm", "property": "phonon-limited electrical resistivity", "method": {"name": "Harmonic phonons and their coupling to the electrons by linear response in r²SCAN, without spin–orbit coupling, and then the Boltzmann equation, whose result our own script scales to the converged plasma energy", "program": "dft", "known_error": "In our tests it gave 0.35 to 1.6 times the measured resistivities of 37 compounds, and typically 0.85 times."}, "notes": ["The mesh of phonons stands for a supercell 14 Å wide. The electrons' smearing of 0.4 eV, with which the phonons were calculated, can hide a weak charge-density wave. For the sums over the Fermi surface, the phonons and their coupling were interpolated onto a much denser mesh.", "The resistivity that is given without an axis is the inverse of the conductivity's mean over directions, the mean free path is a mean too, and the plasma energy a root mean square.", "In our tests on 20 superconductors, λ in r²SCAN was typically 1.5 times the value inferred from experiment."], "structure": {"cell": {"a": 4.833, "c": 10.971}, "sites": [["Ba", "2a", 0, 0, 0], ["Ni", "2a", 0, 0, 0.3417], ["Sn", "2a", 0, 0, 0.5739], ["Sn", "4b", 0, 0.5, 0.2512]], "relaxed_in": "r²SCAN", "starting_structure": "a calculated one from the Materials Project"}, "values": {"resistivity_300K_microohm_cm": 21, "resistivity_by_axis_300K_microohm_cm": {"a": 19, "c": 27}, "resistivity_rise_300K_percent_per_K": 0.35, "resistivity_77K_microohm_cm": 4.1, "resistivity_of_8nm_wire_along_best_of_three_axes_300K_microohm_cm": 39, "current_weighted_mean_free_path_300K_nm": 10, "drude_lifetime_300K_fs": 13, "electronic_thermal_conductivity_by_wiedemann_franz_300K_W_per_m_K": 35, "plasma_energy_eV": 4.2, "plasma_energy_by_axis_eV": {"a": 4.5, "c": 3.6}, "root_mean_square_fermi_speed_1e6_m_per_s": 0.66, "states_of_both_spins_at_fermi_level_per_eV_per_atom": 0.4, "electron_phonon_coupling_lambda": 0.33, "transport_electron_phonon_coupling": 0.33, "phonon_energy_below_which_half_of_the_transport_coupling_lies_meV": 12, "phonon_energy_below_which_half_of_the_resistivity_at_77K_lies_meV": 11}, "ground_state": {"method": "r²SCAN", "program": "dft", "energy_above_hull_meV_per_atom": 10, "magnetic_order": "none"}, "notes_on_the_results": {"notes": ["In μΩ cm, the resistivity is 1207 times the transport coupling, λ_tr, over the square of the plasma energy in eV, times 0.98 for how fully 300 K excites the phonons, and times 0.94 for the rest: the current favours the states that scatter least, and the bands change within kT of the Fermi level. The rise with temperature and the value at 77 K are by Ziman's formula, which at 77 K lay 10 to 80% above the full Boltzmann equation in our tests.", "The wire is a square one along a, the best of three directions at right angles, whose walls scatter every electron diffusely. Wires in other directions may differ: in our two tests on cubic metals, they gave up to 7% more in NiAl, and about twice as much in ReO₃.", "The mean free path isn't scaled to the converged plasma energy, and its convergence with the mesh for the Fermi surface wasn't checked. With an eighth of the points on the mesh for the Fermi surface, the resistivity comes out 2% lower, and changes by up to 2% along single directions, and the wire's differs by under 1%. The full mesh's density of states is within 3% of the converged one. The phonons' own mesh wasn't refined. At q = (0.5, 0, 0.5) in the reciprocal axes of the cell that is given, where a distortion would double the primitive cell, the phonons are merely interpolated, so an instability there could be missed."]}, "run_times": {"this_property": ["r²SCAN single point, 2 runs (5 atoms): 8 s (75 k-points) and 25 s (800 k-points) on 4 vCPUs (Intel Xeon).", "r²SCAN relaxation (5 atoms, 288 k-points, 2 steps): 14 s on 4 vCPUs (Intel Xeon).", "r²SCAN DFPT electron–phonon coupling with its ground state, Boltzmann resistivity and Eliashberg equations (5 atoms, 128 k-points, 16-point q-mesh, 3,456-point fine k- and q-mesh): 96 min on 16 vCPUs (Intel Xeon).", "Together these used 26 vCPU-hours."]}}